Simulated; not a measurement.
{"formula": "Ba2FeWO6", "space_group": "Immm", "property": "band gap", "method": {"name": "HSE06, without phonons or spin–orbit coupling, but for the values that name the coupling", "program": "dft", "known_error": "In our tests on 44 magnetic insulators of 3d metals, HSE06 missed the measured gap, mostly an edge of absorption, by 0.7 eV on average, and was usually too wide."}, "notes": ["Whether the gap is direct is judged in the zone of the magnetic cell, which is twice as large as the crystal's primitive cell and folds its bands.", "That is with the moments along c, and is only an estimate, since a magnet's band edges may be other states in the two methods.", "The remaining notes are on the crystal's structure and ground state.", "r²SCAN+U can choose the wrong magnetic order, or give one to a crystal that really has none.", "With a U, an order of the d orbitals can distort a crystal far more than it really does."], "caution": "The crystal's structure or ground state is in some doubt; see the notes after the results.", "values": {"band_gap_eV": 1.94, "gap_type": "direct", "least_direct_gap_eV": 1.94, "band_gap_with_spin_orbit_eV": 1.92, "sizes_of_the_largest_moments_within_atomic_spheres_μB": {"Fe": 3.52}}, "measured": ["Measured on Ba2FeWO6 (I4/m): ordered moment 3.49 μB (for Fe, 10 K, neutron powder diffraction)."], "structure": {"cell": {"a": 5.702, "b": 5.781, "c": 8.249}, "sites": [["Ba", "4i", 0, 0, 0.2481], ["Fe", "2b", 0, 0.5, 0.5], ["W", "2d", 0.5, 0, 0.5], ["O", "4j", 0.5, 0, 0.2664], ["O", "8n", 0.2391, 0.2638, 0]], "relaxed_in": "r²SCAN+U (U = 2.5 eV on Fe and 3 eV on W)", "starting_structure": "a measured one from the Crystallography Open Database"}, "ground_state": {"method": "r²SCAN+U", "program": "dft", "energy_above_hull_meV_per_atom": 0, "band_gap_eV": 1.59, "band_gap_with_spin_orbit_eV": 1.57, "magnetic_order": "antiferromagnetic"}, "notes_on_the_results": {"notes": ["The gap with spin–orbit coupling is HSE06's, less the 0.02 eV that the coupling takes from the gap in r²SCAN+U on this structure.", "The remaining notes are on the crystal's structure and ground state.", "The crystal's structure is within 0.1 Å of space group Fm-3m.", "The crystal's relaxation began in space group Fm-3m with 10 atoms in the primitive cell, and didn't keep that symmetry.", "The lowest calculated mixture of competing phases rests on the fitted energy of Fe, with which that metal's compounds are usually off by 0.1 eV for each of its atoms, and seldom by over 0.3. Alloys and other metal-rich compounds of Fe are left out in r²SCAN+U, and one of them might lower the mixture."]}, "run_times": {"this_property": ["HSE06 single point with band energies, 2 runs (20 atoms, 24 k-points, bands at 1 k-point, spin-polarised): 2.5 to 9.9 min each on 16 vCPUs.", "PBEsol+U single point, 2 runs (20 atoms, 15 k-points, spin-polarised): 14 to 23 s each on 4 vCPUs (Intel Xeon).", "PBEsol+U search for the lowest filling of the orbitals (20 atoms, 15 k-points, spin-polarised, light settings): 51 s on 4 vCPUs (Intel Xeon).", "Together these used 3.4 vCPU-hours."]}}